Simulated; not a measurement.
{"formula": "La3Ni", "space_group": "Pnma", "property": "plasma frequency and Fermi velocity", "method": {"name": "r²SCAN", "program": "The DFT code and BoltzTraP2 26.3.1", "known_error": "In our tests on 28 metals, its plasma frequencies missed the measured ones by 13% in the median and were mostly too high, most of all in the magnets Fe and FeSn, at 1.7 and 2.6 times the measured."}, "notes": ["BoltzTraP2 interpolated the bands from 1400 irreducible k-points. The sums over the Fermi surface are at 300 K, without spin–orbit coupling. The plasma frequency is Drude's, unscreened. All electrons are taken to have one mean free path λ, which isn't calculated. Correlations that make electrons heavier are left out.", "The remaining notes are on the crystal's structure and ground state.", "A crystal with this formula and space group has been made, but this one began from another, predicted structure, and needn't have the same arrangement of atoms."], "caution": "The crystal's structure or ground state is in some doubt; see the notes after the results.", "structure": {"cell": {"a": 9.531, "b": 7.541, "c": 6.583}, "sites": [["La", "4c", 0.0197, 0.25, 0.0509], ["La", "8d", 0.1729, 0.0252, 0.5931], ["Ni", "4c", 0.4092, 0.25, 0.8279]], "relaxed_in": "r²SCAN", "starting_structure": "a calculated one from the Open Quantum Materials Database"}, "values": {"plasma_frequency_eV": 2.22, "rms_fermi_velocity_1e5_m_per_s": 2.55, "resistivity_times_mean_free_path_1e-16_ohm_m2": 27.4, "lowest_plasma_frequency_eV": 2.12, "highest_plasma_frequency_eV": 2.34, "resistivity_times_mean_free_path_along_best_axis_1e-16_ohm_m2": 25.7, "resistivity_times_mean_free_path_along_worst_axis_1e-16_ohm_m2": 30.1}, "ground_state": {"method": "r²SCAN", "program": "dft", "energy_above_hull_meV_per_atom": 18, "magnetic_order": "none"}, "notes_on_the_results": {"notes": ["The plasma frequency is 2.34 eV along b, 2.21 along a and 2.12 along c, with a root mean square of 2.22. On their own k-mesh, these sums have 0.86 states per eV and atom at the Fermi level.", "The resistivity times λ is 25.7 × 10⁻¹⁶ Ω m² along b, 26.7 along a and 30.1 along c, with a harmonic mean of 27.4.", "The remaining notes are on the crystal's structure and ground state.", "The crystal's relaxation moved far from the starting structure.", "Started from a learned potential's guess instead, DFT relaxes the crystal into another form, with space group Pnma and 30.53 Å³ per atom, which is 18 meV per atom lower.", "The crystal lies 18 meV per atom above another structure of this formula, one from the Materials Project in space group Pnma too but with its atoms arranged differently."]}, "run_times": {"this_property": ["r²SCAN single point with band energies, 10 runs (16 atoms, 96 k-points): from 24 s (bands at 39 k-points) to 87 s (bands at 320 k-points) on 16 vCPUs, summing to 9.3 min.", "BoltzTraP2, band interpolation and Boltzmann transport, 5 runs (16 atoms, 12 bands): from 3 s (39 irreducible k-points) to 13 s (1,400 irreducible k-points) on 4 vCPUs (AMD EPYC), summing to 26 s.", "Together these used 2.5 vCPU-hours."]}}